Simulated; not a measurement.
{"formula": "MnNi2CuN", "space_group": "P4/mmm", "property": "electric field gradients and quadrupole couplings", "method": {"name": "r²SCAN", "program": "our DFT code", "known_error": "In our tests on 74 crystals, none a known magnet or with a U, 83 quadrupole couplings lay typically 10% from the measured ones, but small ones can be far off, and in four salts with nearly degenerate d orbitals Fe's Mössbauer splittings were mostly 1.6 to 3 times too large."}, "notes": ["The gradients are for atoms at rest. Vzz is the tensor's principal value of largest size. A coupling is the size of eQVzz/h, for the isotope's tabulated quadrupole moment Q (Stone, IAEA, INDC(NDS)-0833, 2021).", "The gradient at Ni is less sure than the known error says. In our repeats of gradients over 0.3 × 10²¹ V/m² that passed our other checks, our DFT code's and VASP's sizes differed by over a quarter at 17 of 48 sites of Ni and 12 of 44 of Ir, against 4% of all others.", "The gradients are those of the magnetic state, whose order, uneven filling of the orbitals or slight distortion can give a site a gradient or an asymmetry that the structure's symmetry forbids. Where it makes a site's atoms differ, the largest is given. An NQR line leaves out the hyperfine field of that order, which would split it.", "The remaining notes are on the crystal's structure and ground state.", "r²SCAN can give a metal moments that are too large, or that the real one lacks, and can choose the wrong order."], "caution": "Some of these results are doubtful; see the notes after them.", "values": {"sites": {"Mn": {"Vzz_1e21_V_per_m2": -10.5, "asymmetry": 0.0, "isotope": "55Mn", "quadrupole_coupling_size_MHz": 84.1, "highest_NQR_line_MHz": 25.2}, "Ni": {"Vzz_1e21_V_per_m2": -2.65, "asymmetry": 0.7, "isotope": "61Ni", "quadrupole_coupling_size_MHz": 10.4, "highest_NQR_line_MHz": 5.6}, "Cu": {"Vzz_1e21_V_per_m2": -2.62, "asymmetry": 0.0, "Vzz_axis": "along c", "isotope": "63Cu", "quadrupole_coupling_size_MHz": 13.9, "highest_NQR_line_MHz": 6.96}, "N": {"Vzz_1e21_V_per_m2": -2.27, "asymmetry": 0.0, "isotope": "14N", "quadrupole_coupling_size_MHz": 1.12, "highest_NQR_line_MHz": 0.841}}}, "structure": {"cell": {"a": 3.747, "c": 3.819}, "sites": [["Mn", "1a", 0, 0, 0], ["Ni", "2e", 0, 0.5, 0.5], ["Cu", "1c", 0.5, 0.5, 0], ["N", "1b", 0, 0, 0.5]], "relaxed_in": "r²SCAN", "starting_structure": "a calculated one from the Alexandria database"}, "ground_state": {"method": "r²SCAN", "program": "our DFT code", "energy_above_hull_meV_per_atom": 56, "magnetic_order": "antiferromagnetic"}, "notes_on_the_results": {"notes": ["By Löwdin's projections, Cu's d orbitals hold 9.80 electrons, and dxy + dx²−y² − (dxz + dyz)/2 − dz² is −0.04, with z along the axis of Vzz. These counts move charge from anions to cations, so they compare only between sites with like neighbours, and to about 0.03 electron. A positive imbalance makes Vzz more positive, but uneven p orbitals, which aren't counted, often outweigh it.", "At Mn, Ni and N, a coarser mesh of k-points may change the gradient by up to a quarter, or by 0.04 × 10²¹ V/m² where it is small."]}, "run_times": {"this_property": ["Our DFT code, r²SCAN single point with electric field gradients, 2 runs (10 atoms, spin-polarised): 30 s (1,764 k-points) and 51 s (3,630 k-points) on 16 vCPUs (AMD EPYC).", "Our DFT code, r²SCAN single point (10 atoms, 784 k-points, spin-polarised): 58 s on 4 vCPUs (AMD EPYC).", "Together these used 25 vCPU-minutes."]}}